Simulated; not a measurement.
{"material": "A free film of polar orthorhombic (Pca2₁) ZrO2 with (101) faces, 3 layers of cations thick, at its crystal's own lattice, bare", "series": ["A free film of polar orthorhombic (Pca2₁) ZrO2 with (101) faces, at its crystal's own lattice, bare. What changes is the thickness.", "A free film of a compound in the phase polar orthorhombic (Pca2₁) with (101) faces, 3 layers of cations thick, at its crystal's own lattice, bare. What changes is the compound.", "A free film of ZrO2 with faces that come from the fluorite cube's {110}, 3 layers of cations thick, at its crystal's own lattice, bare. What changes is the phase and its face."], "method": "Plane-wave PAW DFT in VASP 6.6.1, with static nuclei and a 600 eV cutoff, on a neutral periodic film of Zr6O12 with 14 Å of vacuum and a dipole correction. It was cut from the crystal's r²SCAN+rVV10 structure (indexed on a cell of 5.273, 5.062 and 5.085 Å at 90.0°, 90.0° and 90.0°), with a face of 5.062 × 7.325 Å at 90.0°. Energies are on a 2×1 k-mesh that is shifted off Γ. Levels are on a 2×2 one with Γ, which can miss a band's edge, and so are HSE06's energies, as differences from r²SCAN+rVV10's. One-shot HSE06 is HSE06's energy and levels on r²SCAN+rVV10's orbitals, without self-consistency. There is no vibrational energy, substrate or electrode. The learned potential PET-MAD, with an electrostatic term of ours, relaxed 474 arrangements of a face on 1 cut between the layers of cations, with the inside held, and then 22 whole films. It also relaxed 10 starts made from the forms that like films take at another thickness or strain, in a smaller cell or in a like compound. With steps from PET-MAD, r²SCAN+rVV10 relaxed 7 structures, and this is the lowest. The others ended +0.00, +0.00, +0.00, +0.00, +0.00 and +0.00 eV from it. No larger cell was searched, and no other phase unless this film or a like one fell into it. Every atom was free, with no symmetry. The other functionals' values are single points on that structure and on its crystal's. By our own marks, a film keeps its phase if at most a twentieth of its middle layers' bonds break, as few are new, and as vectors they lie within 0.35 Å of the crystal's on average. A bond that moves by over 1.2 Å counts as broken.", "known_errors": ["r²SCAN+rVV10's bare surface energies, as means over Wulff shapes, against 17 measured on oxides, nearly all by calorimetry on powders: 28% off on average (our mark is 25%), and 7 are too large in size; the changes between them are 79% off (mark 50%), and 37 of 49 go the right way. This missed our marks. The measurements disagree too: monoclinic ZrO2 has 3.45 J/m² by its heat of solution (Radha et al., 2009), and 1.93 by that of adsorbing water (Drazin and Castro, 2015).", "r²SCAN+rVV10's shifts of the outer atoms, against 18 from diffraction on TiO2, Al2O3, MgO and ZnO: 64% off on average (our mark is 40%), and 12 are too large in size; 16 of 18 have the right sign. This missed our marks.", "The crystals' ionisation energies in HSE06, one-shot or self-consistent, against 9 from photoemission on oxides and GaN: 7% off on average (our mark is 10%), and 3 are too large in size; the changes between them are 71% off (mark 50%), and 24 of 27 go the right way. This missed our marks.", "A search with twice the effort, from another seed, found a lower form, by over 0.02 J/m², in 0 of 40 bare films that keep their phase. The largest gain was 0.00 J/m², or 0% of their mean surface energy.", "The records give the forms so found, but a film with no such start may have missed as much.", "In PBEsol, Quantum ESPRESSO's energies for each area differ from VASP's by 1.1% on average, in 82 of our bare films.", "On average over the 319 of our bare ZrO2 films that had both, one-shot HSE06 differs from self-consistent HSE06 by 0.2% in the energy for each area, +0.05 eV (+0.6%) in the ionisation energy and +0.12 eV (+2.4%) in the gap."], "doubts": ["Some of these results are doubtful; see the notes after them."], "thickness_at_the_crystal's_density_nm": 0.55, "r²SCAN+rVV10_phase": "Of the 17 bonds that its middle has as cut, it has broken 1, and it has made 1 new. As vectors they lie 0.61 Å from the crystal's. The coordination there is 5.8. So it has left its phase, as it was cut.", "energies": {"about": "The film's energy over that of its crystal, for the area of its two faces, so it's their mean.", "excess_energy_J_per_m2": {"r²SCAN+rVV10": 1.8, "r²SCAN": 1.571, "PBEsol": 1.478, "LDA": 1.736, "one-shot HSE06": 1.441, "HSE06": 1.441, "spread_as_percent_of_the_main_value": 20}, "the_compound's_usual_phase": "monoclinic (P2₁/c)", "the_film's_energy_over_that_phase's_crystal_meV_per_cation": {"r²SCAN+rVV10": 1423.6, "r²SCAN": 1261.7, "PBEsol": 1192.9, "LDA": 1379.2, "one-shot HSE06": 1174.2, "HSE06": 1174.4}, "its_own_crystal's_part_of_that_meV_per_cation": {"r²SCAN+rVV10": 34.8, "r²SCAN": 50.0, "PBEsol": 52.3, "LDA": 40.1, "one-shot HSE06": 62.4, "HSE06": 62.7}}, "r²SCAN+rVV10_stress": {"about": "The film's stress beyond its crystal's, as the mean of its two faces. It's positive where a face would shrink, and x is along the cell's first axis.", "excess_stress_N_per_m": {"xx": -1.02, "yy": 2.84, "xy": -0.12}}, "r²SCAN+rVV10_polarisation": {"the_crystal's_bound_charge_by_formal_charges": "0.91 e on each face of the cell (39 μC/cm²), positive on the bottom"}, "levels_eV": {"the_top's_vacuum_over_the_bottom's": {"r²SCAN+rVV10": 0.0, "r²SCAN": 0.0, "PBEsol": 0.0, "LDA": 0.0, "HSE06": 0.0}, "about_the_edges": "Against the vacuum beside each face. The film's own edges are its last filled and first empty levels, wherever in the film they lie.", "the_film's_own_edges": {"r²SCAN+rVV10": {"top": {"ionisation_energy": 6.99, "electron_affinity": 3.17}, "bottom": {"ionisation_energy": 6.99, "electron_affinity": 3.18}, "gap": 3.82}, "one-shot HSE06": {"top": {"ionisation_energy": 7.74, "electron_affinity": 2.74}, "bottom": {"ionisation_energy": 7.74, "electron_affinity": 2.74}, "gap": 5.0}, "HSE06": {"top": {"ionisation_energy": 7.7, "electron_affinity": 2.81}, "bottom": {"ionisation_energy": 7.7, "electron_affinity": 2.81}, "gap": 4.9}}}, "r²SCAN+rVV10_structure": {"about": "Coordinations are Hoppe's effective ones, with their weighted bond lengths. An anion's charge is Bader's, with its hydrogens'. A face's anions are those down to 1.2 Å under its outer layer of cations.", "space_group_within_0.05_A": "P-1", "its_cut_leaves_two_like_faces": false, "the_crystal": {"coordination": 6.8, "bond_A": 2.148, "bader_charge_e": 2.68, "anions": ["4 O on 3 cations at 2.12 Å, -1.33 e", "4 O on 4 cations at 2.19 Å, -1.35 e"]}, "layers_of_cations_from_the_top": {"coordination": [4.8, 5.8, 4.8], "bond_A": [2.066, 2.1, 2.066], "bader_charge_e": [2.59, 2.64, 2.59]}, "spacings_between_them_A": [1.67, 1.67], "their_changes_from_the_crystal's_percent": [-8.8, -8.8], "each_face's_anions_and_any_foreign_ones_inside": {"top": ["2 O on 2 cations at 2.00 Å, -1.24 e", "2 O on 3 cations at 2.15 Å, -1.33 e"], "bottom": ["2 O on 2 cations at 2.00 Å, -1.24 e", "2 O on 3 cations at 2.15 Å, -1.33 e"]}, "cell_A": [[5.062, 0.0, 0.0], [0.0, 7.325, 0.0], [0.0, 0.0, 19.3]], "fractional_positions": {"O": "0.1049 0.3257 0.6371; 0.5783 0.7094 0.6151; 0.0847 0.8488 0.5929; 0.5148 0.3114 0.5656; 0.9935 0.5415 0.5131; 0.4870 0.9938 0.5000; 0.9981 0.1432 0.4999; 0.4921 0.5957 0.4868; 0.9706 0.8257 0.4342; 0.4008 0.2883 0.4070; 0.9073 0.4278 0.3849; 0.3810 0.8114 0.3629", "Zr": "0.2898 0.5429 0.5891; 0.2267 0.1146 0.5839; 0.7722 0.7952 0.5299; 0.7133 0.3422 0.4700; 0.2587 0.0224 0.4160; 0.1958 0.5942 0.4109"}}, "notes_on_the_results": {"doubts": ["This film has left the phase that it was cut from, so its values are those of what it became, and its energy for each area isn't that phase's surface energy. "]}, "run_times": ["a crystal's r²SCAN+rVV10 relaxation in VASP, with steps from PET-MAD, 10 runs (12 to 24 atoms): 274 to 1,537 s each on 16 vCPUs (AMD EPYC, Intel Xeon).", "a search of the faces with the learned potential PET-MAD, 2 runs (18 atoms): 160 to 177 s each on 16 vCPUs (AMD EPYC, Intel Xeon).", "a film's r²SCAN+rVV10 relaxation in VASP, with steps from PET-MAD, 8 runs (18 atoms): 253 to 2,165 s each on 8 vCPUs (AMD EPYC, Intel Xeon).", "relaxations with the learned potential PET-MAD, 2 runs (18 atoms): 26 to 37 s each on 8 vCPUs (AMD EPYC, Intel Xeon).", "a film's single points in VASP, in r²SCAN+rVV10, r²SCAN, PBEsol and the LDA, with Bader's charges by critic2 (18 atoms): 267 s on 8 vCPUs (AMD EPYC).", "a film's one-shot HSE06 single point in VASP, after one in r²SCAN+rVV10 (18 atoms): 155 s on 16 vCPUs (AMD EPYC).", "a film's HSE06 single point in VASP, after one in r²SCAN+rVV10 (18 atoms): 683 s on 16 vCPUs (Intel Xeon).", "a crystal's single points in VASP, in r²SCAN+rVV10, r²SCAN, PBEsol and the LDA, with Bader's charges by critic2 (12 atoms): 180 s on 8 vCPUs (AMD EPYC).", "a crystal's one-shot HSE06 single point in VASP, after one in r²SCAN+rVV10, 3 runs (12 atoms): 143 to 197 s each on 8 vCPUs (AMD EPYC, Intel Xeon).", "a crystal's HSE06 single point in VASP, after one in r²SCAN+rVV10, 3 runs (12 atoms): 1,148 to 1,358 s each on 32 vCPUs (AMD EPYC).", "a crystal's single points in VASP, in r²SCAN+rVV10, r²SCAN, PBEsol and the LDA, with Bader's charges by critic2, 2 runs (12 atoms): 179 to 240 s each on 16 vCPUs (AMD EPYC).", "a crystal's r²SCAN+rVV10 relaxation in VASP, with steps from PET-MAD, 2 runs (12 atoms): 330 to 446 s each on 8 vCPUs (Intel Xeon)."]}